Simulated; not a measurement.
{"formula": "TaNbO4", "space_group": "C2/m", "property": "band gap", "method": {"name": "HSE06, without phonons or spin–orbit coupling, but for the values that name the coupling", "program": "our DFT code"}, "notes": ["HSE06's band edges were sought on its k-mesh, at points where the ground state's bands lie at or near their edges, and where its own levels pointed to a narrower gap. So a place that symmetry doesn't fix is usually taken from those bands, and is only rough.", "The change that spin–orbit coupling makes to the gap is from HSE06 made self-consistent with it.", "Coordinates of k are in the reciprocal axes of the conventional cell."], "caution": "The crystal's structure or ground state is in some doubt; see the notes after the results.", "structure": {"cell": {"a": 13.19, "b": 3.872, "c": 6.874, "beta": 112.17}, "sites": [["Ta", "4i", 0.1939, 0, 0.267], ["Nb", "4i", 0.088, 0, 0.6561], ["O", "4i", 0.0657, 0, 0.3334], ["O", "4i", 0.1378, 0, 0.9872], ["O", "4i", 0.2678, 0, 0.6558], ["O", "4i", 0.359, 0, 0.3294]], "relaxed_in": "r²SCAN", "starting_structure": "a calculated one from the Open Quantum Materials Database"}, "values": {"band_gap_eV": 0.84, "gap_type": "indirect", "valence_top_at": "near k = (0, 0.18, 0.5)", "conduction_bottom_at": "zone-boundary point k = (1, 0, 0)", "least_direct_gap_eV": 1.15, "least_direct_gap_at": "zone-boundary point k = (1, 0, 0)", "band_gap_with_spin_orbit_eV": 0.84, "least_direct_gap_with_spin_orbit_eV": 1.15}, "ground_state": {"method": "r²SCAN", "program": "our DFT code", "energy_above_hull_meV_per_atom": 58, "band_gap_eV": 0.28, "band_gap_with_spin_orbit_eV": 0.28, "magnetic_order": "none"}, "notes_on_the_results": {"notes": ["The remaining notes are on the crystal's structure and ground state.", "Only estimates put some other structures of this formula higher, so one may still be lower. They rest partly on stored DFT results in our DFT code's r²SCAN+rVV10 and VASP's r²SCAN, shifted by a fit to the scale of our DFT code's r²SCAN, and partly on a structure that a learned potential relaxed, and DFT didn't."], "on_the_method": {"known_error": "In our tests on 27 semiconductors to which it gave under 1 eV, HSE06 missed the measured gap by 0.2 eV on average."}}, "run_times": {"this_property": ["Our DFT code, HSE06 single point with band energies, 2 runs (12 atoms): 8 s (30 k-points, bands at 2 k-points) and 29 s (108 k-points, bands at 5 k-points) on 16 vCPUs.", "Our DFT code, HSE06 single point (12 atoms, 108 k-points): 87 s on 16 vCPUs (Intel Xeon).", "Our DFT code, HSE06+SOC single point with band energies (12 atoms, 30 k-points, bands at 2 k-points): 95 s on 16 vCPUs (AMD EPYC).", "Together these used 58 vCPU-minutes."]}}